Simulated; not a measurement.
{"formula": "LaCo8Si5", "space_group": "I4/mcm", "property": "plasma frequency and Fermi velocity", "method": {"name": "r²SCAN", "program": "The DFT code and BoltzTraP2 26.3.1", "known_error": "In our tests on 28 metals, its plasma frequencies missed the measured ones by 13% in the median and were mostly too high, most of all in the magnets Fe and FeSn, at 1.7 and 2.6 times the measured."}, "notes": ["BoltzTraP2 interpolated the bands from 2601 irreducible k-points. The sums over the Fermi surface are at 300 K, without spin–orbit coupling. The plasma frequency is Drude's, unscreened. All electrons are taken to have one mean free path λ, which isn't calculated. Correlations that make electrons heavier are left out.", "These are the figures of the magnetic order that is given, and can change much with that order.", "The remaining notes are on the crystal's structure and ground state.", "r²SCAN puts the magnetic metals Cr, Fe and Co too low in energy beside many of their compounds, so one that has been made can seem unstable, most of all where that element is among its competing phases.", "r²SCAN can give a metal moments that are too large, or that the real one lacks, and can choose the wrong order."], "structure": {"cell": {"a": 7.768, "c": 11.58}, "sites": [["La", "4a", 0, 0, 0.25], ["Co", "16k", 0.0602, 0.2015, 0], ["Co", "16l", 0.1176, 0.6176, 0.323], ["Si", "4d", 0, 0.5, 0], ["Si", "16l", 0.1779, 0.6779, 0.1293]], "relaxed_in": "r²SCAN", "starting_structure": "a calculated one from the Materials Project"}, "values": {"plasma_frequency_eV": 2.16, "rms_fermi_velocity_1e5_m_per_s": 2.58, "resistivity_times_mean_free_path_1e-16_ohm_m2": 29.4, "lowest_plasma_frequency_eV": 1.9, "highest_plasma_frequency_eV": 2.28, "resistivity_times_mean_free_path_along_best_axis_1e-16_ohm_m2": 26.6, "resistivity_times_mean_free_path_along_worst_axis_1e-16_ohm_m2": 37.4, "spin_polarisation_of_current_percent": 95}, "ground_state": {"method": "r²SCAN", "program": "dft", "energy_above_hull_meV_per_atom": 33, "magnetic_order": "ferromagnetic"}, "notes_on_the_results": {"notes": ["The plasma frequency is 2.28 eV in the ab plane and 1.90 along c, with a root mean square of 2.16.", "The resistivity times λ is 26.6 × 10⁻¹⁶ Ω m² in the ab plane and 37.4 along c, with a harmonic mean of 29.4.", "The mean plasma frequency is 2.13 eV for the majority spin and 0.35 eV for the minority spin, which add in squares. In these sums the two spins have 0.31 and 0.03 states per eV and atom, with root-mean-square velocities of 2.66 and 1.40 × 10⁵ m/s. With one relaxation time, the current's spin polarisation is 95%, in favour of the majority spin."]}, "run_times": {"this_property": ["r²SCAN single point with band energies, 2 runs (28 atoms, 400 k-points, spin-polarised): 2.4 min (bands at 66 k-points) and 4.0 min (bands at 27 k-points) on 4 vCPUs.", "r²SCAN single point with band energies, 7 runs (28 atoms, 400 k-points, spin-polarised): from 6 s (bands at 160 k-points) to 7 s (bands at 202 k-points) on one H100 GPU, summing to 43 s.", "r²SCAN single point with band energies, 23 runs (28 atoms, 400 k-points, spin-polarised): from 80 s to 5.5 min (both of those: bands at 217 k-points) on 16 vCPUs, summing to 58 min.", "BoltzTraP2, band interpolation and Boltzmann transport, 6 runs (28 atoms): from 7 s (26 bands, 27 irreducible k-points) to 69 s (28 bands, 2,601 irreducible k-points) on 4 vCPUs (Intel Xeon), summing to 2.0 min.", "Together these used 16 vCPU-hours and 43 s of an H100."]}}